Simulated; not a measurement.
{"step": "CH3CH2I* → C2H5* + I*", "covered_by": "CH2CHCHCH2*, 2 in the cell, or 1.8 a nm²", "face": "Mo(110)", "about": "Part of a network of reactions for the thermal atomic layer deposition of Mo on itself. The slab was cut from the crystal at rev-vdW-DF2's lattice (a = 3.149 Å), and is 6.7 Å thick, with its lowest 50% of atoms held. In rev-vdW-DF2's tests of this slab with Cl, CO and an adatom, a finer k-mesh than the energies' moved an energy of adsorption by up to 0.03 eV (1.5%), a wider cell (where the site was the same) by 0.02 eV (0.8%), and more held layers by 0.02 eV (0.9%), where the percentages are of those energies' mean size. ", "method": "Plane-wave PAW DFT in our DFT code. rev-vdW-DF2 made the structures and vibrations, from starts that learned potentials proposed, and r²SCAN+rVV10, optB88-vdW and RPBE are single points on those structures. optB88-vdW is close kin to rev-vdW-DF2, so their agreement shows little. RPBE has no dispersion, so it binds large fragments too weakly, to the slab and to each other. A star marks what is adsorbed. Energies are electronic, with no zero-point energy unless they say so. PET-MAD ran with D3 dispersion. The slab is Mo64, with its lowest 32 atoms held, in a cell of 1.12 nm² by 25 Å, with a dipole correction. Its k-mesh is 2×2 shifted for structures and 3×3 for energies, which are extrapolated from a Gaussian smearing of 0.2 eV. Each energy had a search for lower electronic states. rev-vdW-DF2's also tested for a magnet, and the other methods have spin only where it found one. In a bond or a structure the slab's atoms are marked (s) and the layer's (l), and z is from the slab's highest atom under the layer alone. Atoms count as bonded within 1.22 times the sum of their covalent radii plus 0.1 Å, and hollows of different stacking aren't told apart. Wavenumbers are with the slab held still, so by the reduced mass the stretch of a bond to one of its atoms is too low, by up to about half where that atom is much the lighter. The layer is held still too, so the stretch of a heavy atom's bond to one of its light atoms can be several times too low. The layer's copies are spectators, and whatever the equation names is added to them. Every structure has that same count, which stay whole on the slab but are arranged anew, and its energy is taken against the layer alone, as its own search arranged it, which needn't be the lowest way. What is added can squeeze the spectators into the rest of a small cell, which can cost more than on a wide face at this coverage. Only a metal atom that is added, bare or in a complex, may bond to spectators, and not if one of its ligands is their like. Any other bond to one counts as another species, and so as another step. Whether such a layer would form, or last at a process's temperature, isn't tested here. Each reactant and product is at its lowest found, in a cell of its own with the whole layer.", "the_layer_alone_in_rev-vdW-DF2": {"copies_by_their_bonds": {"C to 2 Mo (×4); H to 1 Mo": 1, "C to 1 Mo; C to 2 Mo (×2); C to 3 Mo; H to 1 Mo (×2)": 1}}, "search": "The learned potential PET-MAD began 18 scans and 40 guesses with the bonds half made, tried tops in 64 further arrangements of the spectators, and refined the lowest. DFT tried 4 of its lowest paths, and a lower one may exist. Moves between sites, of the spectators too, are taken to be faster than the step.", "known_errors": ["Against 15 barriers of small molecules on Ru, Rh, Ir and NiAl, derived from measurements (three are those of functionals that match molecular beams, one of them RPBE), the mean absolute error was 0.41 eV (46% of the mean size) in rev-vdW-DF2, 0.50 (55%) in r²SCAN+rVV10, 0.35 (39%) in optB88-vdW and 0.16 (18%) in RPBE. On average rev-vdW-DF2 put the 7 from the gas 0.56 eV (77%) too low, the 5 splittings on the surface 0.29 eV (31%) too low and the 3 recombinations 0.28 eV (22%) too high. In rev-vdW-DF2, 29 differences between them of over 0.2 eV (0.87 on average) were 58% off, and 86% had the right sign. So rev-vdW-DF2 missed our pass mark (0.2 eV and 25%, with differences under 50% off and 85% right in sign). RPBE met it. Trends between faces are barely tested. No measured case had a halogen, a precursor or a large ligand, or was on Mo or a silicide.", "That check is of clean faces. Among spectators only two values were checked, water's binding among O on Ru and CO's barrier to burning among O on Rh (with 0.44 of a layer, against the measured 0.5), and the mean absolute error was 0.18 eV (20% of the mean size) in rev-vdW-DF2, 0.33 (37%) in r²SCAN+rVV10, 0.18 (21%) in optB88-vdW and 0.27 (30%) in RPBE. These are too few for a pass.", "A lower arrangement may exist. A fragment that is no step's reactant has seldom had such a start.", "Of 161 random states and tops on covered faces, a search twice as long from another seed found one lower by over 0.1 eV for 29 (18%), by 1.12 eV at most, and only a higher one for 25. It found one for 1 of the 2 that had none.", "In 14 random cases with no spin in the narrower cells, VASP's r²SCAN+rVV10 gave the saddles' heights over their two ends within 0.008 eV of this program's on average (1.0% of their mean size), and 0.04 eV at worst."], "outcome": "The top is a saddle that was converged on DFT's forces, with a negative curvature along its mode. DFT relaxations from its two sides gave the structures before and after it. Those could stop at 0.05 eV/Å, so either may be a shelf and no true minimum. The saddle's mode hardly changes the reacting C–I distance, so it's mainly another motion, such as a turn, a slide or an approach to the slab.", "top_above_the_reactants_eV": {"covered": {"rev-vdW-DF2": 0.16, "r²SCAN+rVV10": 0.17, "optB88-vdW": 0.13, "RPBE": 0.23, "range": "0.10 eV, 58% of their mean size (0.04 eV without RPBE)"}, "clean": {"rev-vdW-DF2": 0.25, "r²SCAN+rVV10": 0.24, "optB88-vdW": 0.26, "RPBE": 0.31}}, "top_above_the_free_molecule_eV": {"covered": {"rev-vdW-DF2": -1.07, "r²SCAN+rVV10": -1.19, "optB88-vdW": -1.13, "RPBE": -0.08, "range": "1.11 eV, 128% of their mean size (0.12 eV without RPBE)", "signs": "agree"}, "clean": {"rev-vdW-DF2": -1.16, "r²SCAN+rVV10": -1.31, "optB88-vdW": -1.15, "RPBE": -0.24}}, "top_above_the_products_eV": {"covered": {"rev-vdW-DF2": 2.26, "r²SCAN+rVV10": 2.54, "optB88-vdW": 2.12, "RPBE": 1.86, "range": "0.68 eV, 31% of their mean size (0.42 eV without RPBE)"}, "clean": {"rev-vdW-DF2": 2.32, "r²SCAN+rVV10": 2.55, "optB88-vdW": 2.22, "RPBE": 2.0}}, "reaction_energy_eV": {"covered": {"rev-vdW-DF2": -2.1, "r²SCAN+rVV10": -2.37, "optB88-vdW": -1.99, "RPBE": -1.64, "range": "0.73 eV, 36% of their mean size (0.38 eV without RPBE)", "signs": "agree"}, "clean": {"rev-vdW-DF2": -2.07, "r²SCAN+rVV10": -2.31, "optB88-vdW": -1.96, "RPBE": -1.69}}, "rise_of_the_top_from_the_clean_face_eV": {"rev-vdW-DF2": 0.09, "r²SCAN+rVV10": 0.12, "optB88-vdW": 0.02, "RPBE": 0.16, "range": "0.14 eV, of values near zero (0.10 eV without RPBE)", "signs": "too near zero to tell"}, "rates": {"about": "By transition-state theory, at kT/h over the highest in free energy of the top and the two sides, with no tunnelling, diffusion or count of equivalent paths. Where two fragments meet, a constant is per site, and is to be multiplied by both coverages. The adsorbate's atoms vibrate harmonically on a rigid slab, with imaginary modes and those under 50 cm⁻¹ raised to that, which understates the entropy of what is loosely bound. They leave out the layer's own vibrations and the entropy of its arrangements.", "°C": [200, 300, 400], "forward": {"rev-vdW-DF2_zero_point_change_to_the_top_eV": -0.04, "rev-vdW-DF2_prefactor_over_the_top_at_300_°C_per_s": "5.1e+12", "log10_rate_constant_per_s": {"rev-vdW-DF2": [11.4, 11.7, 11.8], "r²SCAN+rVV10": [11.3, 11.5, 11.7], "optB88-vdW": [11.8, 12.0, 12.1], "RPBE": [10.7, 11.1, 11.3], "range": [1.1, 0.9, 0.8], "range_without_RPBE": [0.5, 0.5, 0.4]}}, "backward": {"rev-vdW-DF2_zero_point_change_to_the_top_eV": 0.02, "rev-vdW-DF2_prefactor_over_the_top_at_300_°C_per_s": "6.8e+13", "log10_rate_constant_per_s": {"rev-vdW-DF2": [-10.5, -6.2, -3.2], "r²SCAN+rVV10": [-13.5, -8.7, -5.3], "optB88-vdW": [-9.0, -5.0, -2.1], "RPBE": [-6.3, -2.7, -0.2], "range": [7.2, 6.0, 5.1], "range_without_RPBE": [4.5, 3.7, 3.2]}}, "from_the_gas": {"about": "Of an ideal gas that is trapped at every collision, and then either leaves or takes this step, on 15 sites a nm². It assumes a free way to where the path begins, which may be a ready hole in the layer, so the real chance may be orders of magnitude lower.", "collisions_per_site_and_s_at_10_Pa": [6500.0, 5900.0, 5400.0], "log10_chance_per_collision_if_the_way_in_is_free": {"rev-vdW-DF2": [0.0, 0.0, 0.0], "r²SCAN+rVV10": [0.0, 0.0, 0.0], "optB88-vdW": [0.0, 0.0, 0.0], "RPBE": [-2.6, -2.7, -2.7], "range": [2.6, 2.7, 2.7], "range_without_RPBE": [0.0, 0.0, 0.0]}}}, "in_rev-vdW-DF2": {"apart": {"CH3CH2I*": "I to 3 Mo", "C2H5*": "C to 3 Mo; H to 1 Mo (×2); C to 1 Mo", "I*": "I to 3 Mo"}, "along_the_path": {"before": {"eV_against_the_top_on_the_structures_mesh": -0.08, "parting_C5–I8_Å": 2.38, "bonded": "I to 3 Mo"}, "top": {"eV_against_the_top_on_the_structures_mesh": 0.0, "parting_C5–I8_Å": 2.43, "bonded": "I to 3 Mo"}, "after": {"eV_against_the_top_on_the_structures_mesh": -1.29, "parting_C5–I8_Å": 4.15, "bonded": "H to 3 Mo; I to 3 Mo"}}, "at_the_top": {"bonds_to_the_slab_Å": {"I8–Mo(s)": [2.8, 2.84, 3.22]}, "own_bonds_Å": {"C1–H2": 1.12, "C1–H3": 1.1, "C1–H4": 1.1, "C1–C5": 1.49, "C5–H6": 1.1, "C5–H7": 1.09, "C5–I8": 2.43}, "bader_charge_e": -0.3, "bader_charges_e": {"C1": -0.01, "H2": -0.01, "H3": -0.01, "H4": 0.01, "C5": -0.13, "H6": 0.01, "H7": 0.02, "I8": -0.18}, "work_function_eV": {"the_layer_alone": 3.86, "with_it": 3.53}, "wavenumbers_cm-1": "170i 43 53 66 77 116 117 207 301 633 855 890 1000 1050 1163 1326 1394 1416 1422 2686 2926 2986 2998 3074", "to_the_nearest_spectators_Å": ["H3–H(l) 1.98", "I8–H(l) 3.01"], "structure_Å": "C1 0.00 0.00 3.16; H2 -0.69 0.30 2.33; H3 0.77 -0.64 2.70; H4 -0.61 -0.64 3.83; C5 0.58 1.19 3.85; H6 -0.06 1.65 4.61; H7 1.62 1.12 4.17; I8 0.70 3.03 2.27; Mo(s) -0.68 2.52 -0.11; Mo(s) 2.10 2.44 -0.13; Mo(s) 1.19 5.09 -0.15; H(l) 2.61 -1.34 2.51; H(l) 3.55 3.96 2.53"}}, "notes": ["Past the top further bonds part, to give C2H4* + H* + I*, so the path doesn't end at the equation's products."], "doubts": ["The barrier to getting through the layer from the gas has no estimate here, and may be what limits this step."], "run_times": ["a search for a fragment's layers with the learned potential PET-MAD (114 atoms): 840 s on 16 vCPUs (AMD EPYC).", "anneals by molecular dynamics, and relaxations with a learned potential, and not DFT (84 atoms): 120 s on one shared H100.", "relaxations with a learned potential, and not DFT (84 atoms): 2 s on one shared H100.", "rev-vdW-DF2 relaxation of a slab in our DFT code, 4 runs (84 atoms): 75 to 103 s each on 16 vCPUs (AMD EPYC).", "rev-vdW-DF2 single point on a slab in our DFT code, with a search for lower electronic states, 3 runs (84 to 92 atoms): 36 to 480 s each on 16 vCPUs (AMD EPYC, Intel Xeon).", "a search for a fragment's poses with the learned potential PET-MAD (72 atoms): 280 s on 16 vCPUs (AMD EPYC).", "a search for a step's saddles with the learned potential PET-MAD, 2 runs (72 to 92 atoms): 686 to 1,405 s each on 16 vCPUs (AMD EPYC, Intel Xeon).", "a search for a fragment's poses among spectators with the learned potential PET-MAD (92 atoms): 319 s on 16 vCPUs (Intel Xeon).", "rev-vdW-DF2 search for a saddle and its ends in our DFT code, with the learned potential PET-MAD choosing the steps (92 atoms): 2,738 s on 16 vCPUs (Intel Xeon).", "r²SCAN+rVV10 single point on a slab in our DFT code, with a search for lower electronic states, 2 runs (84 to 92 atoms): 217 to 269 s each on 16 vCPUs (AMD EPYC, Intel Xeon).", "optB88-vdW single point on a slab in our DFT code, with a search for lower electronic states, 2 runs (84 to 92 atoms): 94 to 116 s each on 16 vCPUs (AMD EPYC, Intel Xeon).", "RPBE single point on a slab in our DFT code, with a search for lower electronic states, 2 runs (84 to 92 atoms): 46 to 69 s each on 16 vCPUs (AMD EPYC, Intel Xeon).", "rev-vdW-DF2 force constants of an adsorbate by finite differences in our DFT code, 2 runs (92 atoms): 371 to 601 s each on 16 vCPUs (AMD EPYC, Intel Xeon)."]}